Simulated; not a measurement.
{"formula": "Ca2Au2In3Al", "space_group": "Cm", "property": "relaxed structure and formation energy", "method": {"name": "r²SCAN", "program": "our DFT code", "known_error": "On alloys and other crystals with few anions or none in our tests, it missed measured formation enthalpies by 0.05 eV per atom and volumes by 1.5% on average. Its competing phases and elements may have used any of our builds. Put on one zero, their energies agreed within 0.13 meV per atom in nine of ten, but about one magnetic run in fifty ended in another state."}, "notes": ["A learned potential took the relaxation's first steps, and DFT finished it. No distortion of lower symmetry was looked for, except any that an order of spins or orbitals brings, so the crystal may be unstable against one.", "The values with spin–orbit coupling rest on a further run, with no atom moved. All the others leave it out. In our tests on six compounds, our DFT code and VASP differed by 0.01 eV per atom on average in the coupling's effect on the formation energy.", "The hull is built from a list of measured and predicted phases of these elements, in the same method. Most of those were relaxed by a learned potential and then loosely by DFT, which in a few left the potential's cell as it was.", "In our tests the cohesive energies of 22 transition metals missed by 0.4 eV per atom on average, and a compound carries its elements' errors in proportion.", "The states at the Fermi level are averaged over about 0.1 eV.", "A label such as Ca1 counts that element's sites, in the structure's order.", "The formation energy is relative to fcc Ca, fcc Au, tetragonal In and fcc Al.", "Our list of phases has no other structure of this formula, so none was compared."], "structure": {"cell": {"a": 10.726, "b": 4.535, "c": 7.45, "beta": 90.85}, "sites": [["Ca", "2a", 0, 0, 0], ["Ca", "2a", 0.1508, 0, 0.5139], ["Au", "2a", 0.2791, 0, 0.9777], ["Au", "2a", 0.8564, 0, 0.5143], ["In", "2a", 0.4338, 0, 0.2991], ["In", "2a", 0.4538, 0, 0.7002], ["In", "2a", 0.7094, 0, 0.196], ["Al", "2a", 0.7216, 0, 0.8069]], "relaxed_in": "r²SCAN", "before_relaxation": {"source": "a calculated one from the Open Quantum Materials Database", "space_group": "Cm", "cell": {"a": 10.806, "b": 4.565, "c": 7.544, "beta": 90.97}, "sites": [["Ca", "2a", 0, 0, 0], ["Ca", "2a", 0.1515, 0, 0.5152], ["Au", "2a", 0.2798, 0, 0.9745], ["Au", "2a", 0.8568, 0, 0.5175], ["In", "2a", 0.4345, 0, 0.2985], ["In", "2a", 0.4575, 0, 0.7013], ["In", "2a", 0.7105, 0, 0.1974], ["Al", "2a", 0.7216, 0, 0.8071]]}}, "values": {"formation_energy_eV_per_atom": -0.632, "energy_above_hull_meV_per_atom": 18, "cohesive_energy_eV_per_atom": 3.36, "band_gap_eV": 0.0, "states_at_fermi_level_per_eV_per_atom": 0.28, "unenhanced_sommerfeld_coefficient_mJ_per_K2_per_mol_of_atoms": 0.67, "density_g_per_cm3": 7.75, "volume_Å3_per_atom": 22.65, "magnetic_order": "none", "formation_energy_with_spin_orbit_eV_per_atom": -0.65, "band_gap_with_spin_orbit_eV": 0.0, "states_at_fermi_level_with_spin_orbit_per_eV_per_atom": 0.29, "dimensions_of_bonding": 3, "is_polar": true, "nearest_neighbours_Å": {"Au–Al": 2.63, "Au–In": 2.81, "Ca–Au": 3.0}, "neighbours": {"Ca1": "3 Au (1 at 3.00 and 2 at 3.28 Å), 7 In at 3.22 to 3.50 Å and 3 Al (1 at 3.30 and 2 at 3.60 Å)", "Ca2": "4 Au (3 at 3.16 and 1 at 3.70 Å), 2 Al at 3.23 Å and 8 In at 3.34 to 3.61 Å", "Au1": "2 Al at 2.67 Å, 4 In (1 at 2.81, 1 at 2.89 and 2 at 2.90 Å) and 4 Ca (1 at 3.00, 2 at 3.28 and 1 at 3.70 Å)", "Au2": "1 Al at 2.63 Å, 5 In (1 at 2.83, 2 at 2.85 and 2 at 2.91 Å) and 3 Ca at 3.16 Å", "In1": "3 Au (1 at 2.89 and 2 at 2.91 Å), 4 In (1 at 2.99, 1 at 3.07 and 2 at 3.39 Å) and 5 Ca (2 at 3.26, 1 at 3.45 and 2 at 3.61 Å) [distorted cuboctahedron]", "In2": "3 Au (1 at 2.81 and 2 at 2.85 Å), 1 Al at 2.97 Å, 1 In at 2.99 Å and 5 Ca (2 at 3.22, 2 at 3.41 and 1 at 3.51 Å) [2 more Al at 3.47 Å]", "In3": "3 Au (1 at 2.83 and 2 at 2.90 Å), 1 Al at 2.90 Å, 3 In (1 at 3.07 and 2 at 3.39 Å) and 5 Ca (2 at 3.34, 1 at 3.46 and 2 at 3.50 Å)", "Al": "3 Au (1 at 2.63 and 2 at 2.67 Å), 2 In at 2.90 and 2.97 Å and 5 Ca (2 at 3.23, 1 at 3.30 and 2 at 3.60 Å) [2 more In at 3.47 Å]"}, "shortest_distances_of_other_pairs_Å": {"Ca–Ca": 3.99}, "lowest_mixture_of_other_formulas": [{"formula": "CaAuIn2", "space_group": "Cmcm", "share_of_atoms": 0.462, "formation_energy_eV_per_atom": -0.638, "structure_is_from": "the Materials Project"}, {"formula": "Ca4Au9Al13", "space_group": "P-6m2", "share_of_atoms": 0.25, "formation_energy_eV_per_atom": -0.639, "structure_is_by_analogy": true}, {"formula": "CaIn2", "space_group": "P6_3/mmc", "share_of_atoms": 0.144, "formation_energy_eV_per_atom": -0.594, "structure_is_from": "the Materials Project"}, {"formula": "CaAuIn", "space_group": "Pnma", "share_of_atoms": 0.144, "formation_energy_eV_per_atom": -0.765, "structure_is_from": "the Materials Project"}], "energy_above_that_mixture_meV_per_atom": 18}, "notes_on_the_results": {"notes": ["No moments survive from a start with parallel spins."]}, "run_times": {"relaxation_and_ground_state": ["The learned potential PET-MAD, first guess at the structure, which DFT may not use (8 atoms): 11 s on 4 vCPUs (Intel Xeon).", "Our DFT code, r²SCAN single point, 3 runs (8 atoms): from 15 s (200 k-points, light settings) to 26 s (200 k-points, spin-polarised, light settings) on 4 vCPUs (AMD EPYC), summing to 58 s.", "Our DFT code, r²SCAN single point (8 atoms, 540 k-points): 14 s on 16 vCPUs (AMD EPYC).", "Our DFT code, r²SCAN relaxation, 2 runs (8 atoms): 16 s (240 k-points, 6 steps) and 24 s (540 k-points, 5 steps) on 16 vCPUs (AMD EPYC).", "Our DFT code, r²SCAN single point with band energies (8 atoms, 240 k-points, bands at 353 k-points): 19 s on 16 vCPUs (AMD EPYC).", "Our DFT code, r²SCAN single point with density of states (8 atoms, 108 k-points, 864-point k-mesh for the density of states): 17 s on 16 vCPUs (AMD EPYC).", "Our DFT code, r²SCAN+SOC single point with density of states (8 atoms, 108 k-points, 864-point k-mesh for the density of states): 44 s on 16 vCPUs (AMD EPYC).", "Together these used 40 vCPU-minutes."]}}